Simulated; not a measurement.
{"formula": "Ti6NbPd5", "space_group": "Immm", "property": "Bader charges", "method": {"name": "r²SCAN, with Bader's analysis of the density", "program": "our DFT code", "known_error": "In our tests on over 100 crystals, our DFT code's and VASP's mean charges of an element differed by 0.01 e in the median, and by about 0.3 e at most, in perchlorates, where our DFT code's match a calculation with all the electrons."}, "notes": ["Sites are numbered by element in the order of the structure's list, and are given only where an element's atoms differ by 0.05 e or more.", "A Bader charge is not an oxidation state: in a salt it's usually smaller, and in an alloy it also counts how the atoms share the space.", "Our own script averages the atoms' charges, and gives any maximum of the density on a bond between two like atoms of a non-metal or metalloid to those atoms.", "Electrons between the atoms, as in an electride, count as an atom's unless the density has a maximum there."], "caution": "The crystal's structure or ground state is in some doubt; see the notes after the results.", "structure": {"cell": {"a": 4.476, "b": 6.291, "c": 13.488}, "sites": [["Ti", "4g", 0, 0.2521, 0], ["Ti", "8l", 0, 0.248, 0.3372], ["Nb", "2b", 0, 0.5, 0.5], ["Pd", "2c", 0.5, 0.5, 0], ["Pd", "4i", 0, 0, 0.1665], ["Pd", "4j", 0.5, 0, 0.3207]], "relaxed_in": "r²SCAN", "starting_structure": "a calculated one from the Alexandria database"}, "values": {"mean_charges_e": {"Ti": 1.31, "Nb": -0.54, "Pd": -1.46}, "charges_of_unlike_sites_e": {"Ti1": 1.23, "Ti2": 1.35, "Pd1": -1.6, "Pd2": -1.46, "Pd3": -1.4}, "mean_basin_volumes_Å3": {"Ti": 10.7, "Nb": 19.7, "Pd": 21.3}}, "ground_state": {"method": "r²SCAN", "program": "our DFT code", "energy_above_hull_meV_per_atom": 48, "magnetic_order": "antiferromagnetic", "kind_of_order_is_decided_in_this_method": false}, "notes_on_the_results": {"notes": ["The remaining notes are on the crystal's structure and ground state.", "The magnetic order is undecided, since the lowest states are too close to rank with confidence. DFT often gives a metal weak moments that the real one lacks, so this one's may not be real."]}, "run_times": {"this_property": ["Our DFT code, r²SCAN single point with Bader charges (24 atoms, 288 k-points, spin-polarised): 1.8 min on 16 vCPUs (AMD EPYC)."]}}